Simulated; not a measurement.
{"formula": "Zn2SnO4", "space_group": "P4_122", "property": "electric field gradients and quadrupole couplings", "method": {"name": "r²SCAN", "program": "dft", "known_error": "In our tests on 74 crystals, 83 quadrupole couplings of various elements lay typically 10% from the measured ones, and within 25% four times in five, though small ones can be far off."}, "notes": ["The gradients are for atoms at rest. Vzz is the tensor's principal value of largest size. A coupling is the size of eQVzz/h, for the isotope's tabulated quadrupole moment Q (Stone, IAEA, INDC(NDS)-0833, 2021). A site's number counts its element's sites in the structure's order.", "Spin–orbit coupling is left out, which can move the gradients at and beside Sn. In our tests it moved some heavy elements' by next to nothing, and Bi's in Bi₂Se₃ by over half.", "The remaining notes are on the crystal's structure and ground state.", "The gap of an oxide of Zn, Cd, In or tetravalent Sn in r²SCAN is often half the real one."], "caution": "Some of these results are doubtful; see the notes after them.", "values": {"sites": {"Zn1": {"Vzz_1e21_V_per_m2": 1.26, "asymmetry": 0.24, "Vzz_axis": "at right angles to c", "isotope": "67Zn", "quadrupole_coupling_size_MHz": 3.71, "highest_NQR_line_MHz": 1.1}, "Zn2": {"Vzz_1e21_V_per_m2": 1.87, "asymmetry": 0.91, "Vzz_axis": "at 88° to its shortest bond (to O)", "isotope": "67Zn", "quadrupole_coupling_size_MHz": 5.51, "highest_NQR_line_MHz": 1.48}, "Sn": {"Vzz_1e21_V_per_m2": 3.02, "asymmetry": 0.85}, "O1": {"Vzz_1e21_V_per_m2": -4.28, "asymmetry": 0.98, "isotope": "17O", "quadrupole_coupling_size_MHz": 2.65, "highest_NQR_line_MHz": 0.703}, "O2": {"Vzz_1e21_V_per_m2": -4.69, "asymmetry": 0.14, "isotope": "17O", "quadrupole_coupling_size_MHz": 2.9, "highest_NQR_line_MHz": 0.868}}}, "structure": {"cell": {"a": 6.133, "c": 8.616}, "sites": [["Zn", "4a", 0, 0.2248, 0], ["Zn", "4c", 0.2539, 0.2539, 0.375], ["Sn", "4b", 0.5, 0.2339, 0], ["O", "8d", 0.0103, 0.2553, 0.756], ["O", "8d", 0.2574, 0.4775, 0.9901]], "relaxed_in": "r²SCAN", "starting_structure": "a calculated one from the Alexandria database"}, "ground_state": {"method": "r²SCAN", "program": "dft", "energy_above_hull_meV_per_atom": 8, "magnetic_order": "none"}, "notes_on_the_results": {"notes": ["Where the asymmetry is near 1, Vzz's sign and axis say little."]}, "run_times": {"this_property": ["r²SCAN single point with electric field gradients (28 atoms, 108 k-points): 35 s on 4 vCPUs (AMD EPYC)."]}}